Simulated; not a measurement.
{"formula": "La3RhGa3Sn2", "space_group": "P-62m", "property": "electric field gradients and quadrupole couplings", "method": {"name": "r²SCAN", "program": "dft", "known_error": "In our tests on 74 crystals, 83 quadrupole couplings of various elements lay typically 10% from the measured ones, and within 25% four times in five, though small ones can be far off."}, "notes": ["The gradients are for atoms at rest. Vzz is the tensor's principal value of largest size. A coupling is the size of eQVzz/h, for the isotope's tabulated quadrupole moment Q (Stone, IAEA, INDC(NDS)-0833, 2021).", "Spin–orbit coupling is left out, which can move the gradients at and beside Sn. In our tests it moved some heavy elements' by next to nothing, and Bi's in Bi₂Se₃ by over half."], "caution": "Some of these results are doubtful; see the notes after them.", "structure": {"cell": {"a": 7.543, "c": 4.538}, "sites": [["La", "3f", 0.3845, 0, 0], ["Rh", "1a", 0, 0, 0], ["Ga", "3g", 0.7875, 0, 0.5], ["Sn", "2d", "1/3", "2/3", 0.5]], "relaxed_in": "r²SCAN", "starting_structure": "a calculated one from the Alexandria database"}, "values": {"sites": {"La": {"Vzz_1e21_V_per_m2": -4.52, "asymmetry": 0.76, "isotope": "139La", "quadrupole_coupling_size_MHz": 22.5, "highest_NQR_line_MHz": 4.53}, "Rh": {"Vzz_1e21_V_per_m2": -0.12, "asymmetry": 0.0}, "Ga": {"Vzz_1e21_V_per_m2": -8.11, "asymmetry": 0.17, "Vzz_axis": "along c", "isotope": "69Ga", "quadrupole_coupling_size_MHz": 33.5, "highest_NQR_line_MHz": 16.9}, "Sn": {"Vzz_1e21_V_per_m2": -21.7, "asymmetry": 0.0}}}, "ground_state": {"method": "r²SCAN", "program": "dft", "energy_above_hull_meV_per_atom": 86, "magnetic_order": "none"}, "notes_on_the_results": {"notes": ["By Löwdin's projections, Ga's p orbital along the axis of Vzz holds 0.84 electrons, and the two across it 0.64 each on average. These counts move charge from anions to cations, so they compare only between sites with like neighbours, and to about 0.03 electron. In our tests such counts followed large changes of a gradient, but not always those of about 10%.", "At La, Rh and Sn, a coarser mesh of k-points may change the gradient by up to a quarter, or by 0.04 × 10²¹ V/m² where it is small."]}, "run_times": {"this_property": ["r²SCAN single point with electric field gradients (9 atoms, 2,178 k-points): 31 s on 16 vCPUs (Intel Xeon).", "r²SCAN single point with electric field gradients (9 atoms, 1,134 k-points): 81 s on 4 vCPUs (Intel Xeon).", "r²SCAN single point (9 atoms, 539 k-points): 85 s on 4 vCPUs (Intel Xeon).", "Together these used 19 vCPU-minutes."]}}